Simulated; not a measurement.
{"formula": "Hg2SeS", "space_group": "I-42d", "property": "plasma frequency and Fermi velocity", "method": {"name": "r²SCAN+rVV10", "program": "The DFT code and BoltzTraP2 26.3.1", "known_error": "In our tests on 28 metals, its plasma frequencies missed the measured ones by 13% in the median and were mostly too high, most of all in the magnets Fe and FeSn, at 1.7 and 2.6 times the measured."}, "caution": "Some of these results are doubtful; see the notes after them.", "structure": {"cell": {"a": 6.021, "c": 12.019}, "sites": [["Hg", "8d", 0.2647, 0.25, 0.125], ["Se", "4a", 0, 0, 0], ["S", "4b", 0, 0, 0.5]], "relaxed_in": "r²SCAN+rVV10", "starting_structure": "a calculated one from the Alexandria database"}, "values": {"plasma_frequency_eV": null, "rms_fermi_velocity_1e5_m_per_s": null, "resistivity_times_mean_free_path_1e-16_ohm_m2": null}, "ground_state": {"method": "r²SCAN+rVV10", "program": "dft", "energy_above_hull_meV_per_atom": 35, "magnetic_order": "none"}, "notes_on_the_results": {"notes": ["BoltzTraP2 interpolated the bands from 4641 irreducible k-points. The sums over the Fermi surface are at 300 K, without spin–orbit coupling. The plasma frequency is Drude's, unscreened. All electrons are taken to have one mean free path λ, which isn't calculated. Correlations that make electrons heavier are left out. The figures below failed a check, so they are only a guide, and aren't given as values.", "The plasma frequency is 0.20 eV in the ab plane and 0.21 along c, with a root mean square of 0.21. The root-mean-square velocity is 3.41 × 10⁵ m/s.", "The resistivity times λ is 5200 × 10⁻¹⁶ Ω m² in the ab plane and 4800 along c, with a harmonic mean of 5100. A product of over 999 isn't given as a value, since it is only rough, and the k-mesh's noise can make it far too low.", "With under 0.02 states per eV and atom at the Fermi level the sums are unsure, since the k-meshes may miss or misjudge such small pockets of carriers. The valence and conduction bands overlap by next to nothing, if at all, so the number of carriers depends strongly on the temperature.", "The remaining notes are on the crystal's structure and ground state.", "The ground state's bands, in r²SCAN+rVV10, touch or overlap only slightly, and that functional can close a real gap."]}, "run_times": {"this_property": ["r²SCAN+rVV10 single point with band energies (8 atoms, 200 k-points, bands at 46 k-points): 26 s on 4 vCPUs (AMD EPYC).", "r²SCAN+rVV10 single point with band energies, 11 runs (8 atoms, 200 k-points): from 13 s (bands at 100 k-points) to 94 s (bands at 2,320 k-points) on 16 vCPUs (AMD EPYC), summing to 6.7 min.", "BoltzTraP2, band interpolation and Boltzmann transport, 5 runs (8 atoms, 3 bands): from 2 s (46 irreducible k-points) to 15 s (1,590 irreducible k-points) on 4 vCPUs (Intel Xeon), summing to 25 s.", "BoltzTraP2, band interpolation and Boltzmann transport (8 atoms, 3 bands, 4,641 irreducible k-points): 94 s on 32 vCPUs (AMD EPYC).", "Together these used 2.7 vCPU-hours."]}}